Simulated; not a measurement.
{"formula": "Ca3BiSb", "space_group": "Pmmn", "property": "dielectric response", "method": {"name": "r²SCAN perturbation theory for the field, and r²SCAN+rVV10 finite displacements for the vibrations, at 0 K", "program": "dft", "known_error": "In our tests against measurements, in r²SCAN, electronic permittivities of main-group and closed-shell compounds were typically 4% too high (65 crystals)."}, "notes": ["In our tests on crystals that have gaps under 1.5 eV and no Pb or Bi, the electronic permittivity was up to 40% off.", "The indices and the reflectance, at normal incidence, hold well below the gap and above the vibrations, and the polarisability is by Clausius and Mossotti's relation. A single permittivity is a mean over directions, and the single index and the reflectance follow from the mean electronic permittivity. The principal indices are listed lowest first, and the birefringence is their spread.", "Tensors have x along a and y in the plane of a and b, and a Born tensor is that of the atom at its site's listed position, with a row for each direction of the field. An element's sites are numbered in the structure's order.", "The listed frequencies are harmonic, at Γ and transverse, with each degenerate set given once, and a negative one is imaginary. Stability away from Γ wasn't calculated.", "The remaining notes are on the crystal's structure and ground state.", "Without spin–orbit coupling, the gap in r²SCAN+rVV10 of a compound of Pb, Bi or Po can be far wider than the real one, as it is in PbTe and Bi₂Te₃.", "With spin–orbit coupling a gap in r²SCAN+rVV10 is usually too narrow, so it needn't be nearer the real one than the gap without."], "caution": "Some of these results are doubtful; see the notes after them.", "values": {"static_permittivity": null, "electronic_permittivity": 9.5, "ionic_permittivity": null, "refractive_index": 3.08, "principal_refractive_indices": [3.011, 3.108, 3.127], "birefringence": 0.115, "reflectance_below_the_gap": 0.26, "electronic_polarisability_Å3_per_formula_unit": 29.4, "static_permittivity_tensor": null, "electronic_permittivity_tensor": [[9.07, 0, 0], [0, 9.78, 0], [0, 0, 9.66]], "born_charges_e": [{"site": "Ca1", "mean": 1.78, "tensor": [[1.32, 0, 0], [0, 2.29, 0], [0, 0, 1.73]]}, {"site": "Ca2", "mean": 2.27, "tensor": [[2.5, 0, 0], [0, 2.01, 0.29], [0, 0.16, 2.29]]}, {"site": "Bi", "mean": -3.03, "tensor": [[-3.41, 0, 0], [0, -2.98, 0], [0, 0, -2.71]]}, {"site": "Sb", "mean": -3.28, "tensor": [[-2.9, 0, 0], [0, -3.34, 0], [0, 0, -3.6]]}], "infrared_active_frequencies_cm-1": [-36, 69, 76, 85, 120, 157, 168, 169, 188, 212, 240], "permittivity_that_each_adds": null, "other_optical_frequencies_cm-1": [-21, 54, 59, 64, 76, 96, 105, 135, 146, 146, 162, 165, 175, 189, 190, 233], "highest_polar_longitudinal_frequency_cm-1": 241}, "structure": {"origin_choice": 2, "cell": {"a": 4.706, "b": 7.545, "c": 9.397}, "sites": [["Ca", "2a", 0.25, 0.25, 0.0648], ["Ca", "4e", 0.25, 0.0154, 0.6735], ["Bi", "2b", 0.25, 0.75, 0.1477], ["Sb", "2a", 0.25, 0.25, 0.3949]], "relaxed_in": "r²SCAN+rVV10", "starting_structure": "a calculated one from the Alexandria database"}, "ground_state": {"method": "r²SCAN+rVV10", "program": "dft", "energy_above_hull_meV_per_atom": 23, "magnetic_order": "none"}, "notes_on_the_results": {"notes": ["The least direct gap is only 0.90 eV in r²SCAN+rVV10, whose gaps are usually too narrow, and spin–orbit coupling is left out, so the electronic permittivity and the figures that follow from it may be far off.", "The static permittivity is too unsure to count as a result. A vibration at Γ is imaginary, at 36i cm⁻¹, so in r²SCAN+rVV10 the crystal would distort, unless zero-point motion or heat holds it. The ions' response holds only at a minimum. Moving the atoms along the vibration at 36i cm⁻¹ would lower the space group to Pmn2_1. From the electrons and the real vibrations alone, the static permittivity would be 14.5 along a, 13.3 along b and 16.4 along c, with a mean of 14.7. That leaves out a polar vibration that came out imaginary or at zero, so a real crystal's value may be far higher for a field along that vibration's dipole.", "The lowest optical vibration's kinetic energy is 81% Ca and 19% Bi, and the highest one's 99% Ca.", "By site, the lowest vibration's kinetic energy is 78% Ca1 and 19% Bi.", "The structure's symmetry forbids piezoelectricity."]}, "run_times": {"this_property": ["r²SCAN+rVV10 finite-difference Γ-point phonons with their ground state, 2 runs (10 atoms): 64 s (72 k-points) and 3.2 min (280 k-points) on 16 vCPUs (AMD EPYC).", "r²SCAN DFPT permittivity and Born charges with their ground state (10 atoms, 72 k-points, 324-point k-mesh for the density and further k-points of its own for the field's response): 98 s on 16 vCPUs (AMD EPYC).", "Together these used 94 vCPU-minutes."]}}